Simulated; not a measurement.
{"formula": "ScZrFe2", "space_group": "P4/mmm", "property": "optical response and colour of a metal", "method": {"name": "r²SCAN", "program": "dft", "known_error": "In our tests on 21 metals, its reflectance near 633 nm missed the measured one by 4 percentage points in the median, but by 19 to 28 in copper, TiN and AuAl₂, and in an earlier test by 38 in VN."}, "notes": ["The spectrum is that of independent particles, without local fields or spin–orbit coupling. The free electrons' damping isn't calculated, but taken as 0.1 eV. The transitions between bands are smeared by 0.1 eV, and their lifetimes, which would smooth peaks and dips, are left out.", "A reflectance is a flat surface's at normal incidence, and the colour is that of its mirror reflection in daylight. They and ε are means over polarisations. The film is free-standing and has that mean ε, and the sunlight is AM1.5G. The sphere is far smaller than the wavelength, and a value for a range is a mean over photon energy.", "These are the figures of the magnetic order that is given, and can change much with that order. The plasma energy and colour can be far off if the moments are false.", "The lowest plasmon is taken as the first energy at which ε₁ rises through zero with an ε₂ under 2, or under 5 if that zero is sharp. The strongest peak of energy loss can lie far higher. Over 8 eV ε₁ often grazes zero, so the plasmon can be many eV wide, and another zero could have counted. Its energy hasn't been tested against measurement.", "The remaining notes are on the crystal's structure and ground state.", "r²SCAN puts the magnetic metals Cr, Fe and Co too low in energy beside many of their compounds, so one that has been made can seem unstable, most of all where that element is among its competing phases.", "r²SCAN can give a metal moments that are too large, or that the real one lacks, and can choose the wrong order."], "caution": "The crystal's structure or ground state is in some doubt; see the notes after the results.", "structure": {"cell": {"a": 3.287, "c": 6.318}, "sites": [["Sc", "1a", 0, 0, 0], ["Zr", "1b", 0, 0, 0.5], ["Fe", "2h", 0.5, 0.5, 0.2678]], "relaxed_in": "r²SCAN", "starting_structure": "a calculated one from the Alexandria database"}, "values": {"unscreened_plasma_energy_of_free_electrons_eV": 5.0, "least_unscreened_plasma_energy_over_polarisations_eV": 4.82, "polarisation_of_plasmon_and_onset": "none, as they are those of the mean ε", "lowest_plasmon_eV": 13.84, "interband_onset_eV": null, "reflectance_percent": {"450 nm": 47, "550 nm": 48, "633 nm": 46, "650 nm": 46}, "permittivity_at_633_nm": {"ε1": 3.3, "ε2": 15}, "interband_ε2": {"0.5 eV": 61, "0.75 eV": 27, "1 eV": 16, "1.25 eV": 17, "1.5 eV": 15, "2 eV": 15, "3 eV": 14, "5 eV": 9.4}, "colour_CIELAB": {"L*": 75, "a*": -1, "b*": 0, "C*": 1}, "sunlight_absorbed_by_an_opaque_piece_percent": 44, "daylight_through_a_10_nm_film_percent": 27, "width_of_hyperbolic_range_eV": 0.0, "absorption_of_a_small_sphere_in_water_um2_per_um3": {"400 to 700 nm": 15, "700 to 1350 nm": 7.9}, "mean_interband_ε2_from_800_to_2500_nm": 24}, "ground_state": {"method": "r²SCAN", "program": "dft", "energy_above_hull_meV_per_atom": 203, "magnetic_order": "ferrimagnetic", "kind_of_order_is_decided_in_this_method": false}, "notes_on_the_results": {"notes": ["The free electrons' plasma energy is 5.00 eV (5.1 across c and 4.8 along c). The mean ε₁ first rises through zero at 1.57 eV, but with an ε₂ of 16 that is too damped to count as a plasmon. The lowest zero that is sharp, or has little loss, is the plasmon at 13.84 eV.", "The mean ε₂ of the transitions between bands is already over 1 at 0.3 eV, the lowest energy that is looked at, so no onset is given. A clear window, in which it stays under 1 just above the plasmon, is looked for only where the plasmon lies under 5 eV.", "The absorption of a small sphere of it in water has no strong, clear peak between 0.5 and 5 eV, but rises to 56 μm² per μm³ by 5 eV. The sphere's plasmon needs ε₁ near −3.5 and a small ε₂.", "From 2.69 eV to 3.33 eV, ε₁ is negative for one polarisation and positive for another, and that is the widest of several such stretches. But to count as hyperbolic it has to be larger in size than ε₂ in both, and no such range is 0.05 eV wide. Within that stretch it comes nearest at 3.08 eV, where ε is −1.9 + 13i across c and 3.0 + 12i along c.", "The remaining notes are on the crystal's structure and ground state.", "The magnetic order is undecided, since the lowest states are too close to rank with confidence."]}, "run_times": {"this_property": ["r²SCAN single point with independent-particle optics (4 atoms, 3,072 k-points, 1,536-point k-mesh for the optics, 72 bands, k·p interpolation between the k-points, spin-polarised): 1.9 min on 4 vCPUs (Intel Xeon)."]}}